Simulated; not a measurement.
{"formula": "Fe3O4", "space_group": "Imma", "property": "core-level shift in X-ray photoemission", "of": {"line": "O 1s", "reference": "IrO₂, in space group 136"}, "method": {"name": "r²SCAN without a U or spin–orbit coupling, with a core electron lifted to the Fermi level on one atom in a supercell of 56 atoms, and the valence electrons relaxed (ΔSCF). Our own script subtracts the reference crystal's result", "program": "VASP 6.6.1", "known_error": "Our only tests on magnets were ten lines of Fe, Co, Ni, NiO, Co₃Sn₂S₂, CuBi₂O₄ and VN (to which r²SCAN gives moments), of which divalent Cu's lay 1.5 eV below the measured one, and the others from 0.7 below to 0.4 above, while in ionic oxides without moments most lines were about 1 eV too high."}, "notes": ["A positive shift is a higher binding energy than the reference's. The initial-state part is from the level's depth in the ground state, and the screening part is positive where the hole is screened less well than in the reference. Satellites, vibrations and surfaces are left out.", "The level's depth is from the crystal's own cell, and the screening part from two runs of the supercell with the same settings, with the hole and without. There the hole's atom is a species of its own, and the others may have softer PAW files.", "The reference was calculated at its measured structure.", "The remaining notes are on the crystal's structure and ground state.", "In our tests on oxides, the gap in r²SCAN with a U missed measured ones by 0.5 eV on average, and was about as often too wide as too narrow.", "r²SCAN+U can choose the wrong magnetic order, or give one to a crystal that really has none.", "With a U, an order of the d orbitals can distort a crystal far more than it really does."], "caution": "Some of these results are doubtful; see the notes after them.", "values": {"binding_energy_shift_eV": null, "counted_from": "the Fermi level", "reference_counted_from": "the Fermi level"}, "structure": {"cell": {"a": 5.914, "b": 5.979, "c": 8.506}, "sites": [["Fe", "4a", 0, 0, 0], ["Fe", "4c", 0.25, 0.25, 0.25], ["Fe", "4e", 0, 0.25, 0.6309], ["O", "8h", 0, 0.0041, 0.2382], ["O", "8i", 0.2358, 0.25, 0.9982]], "relaxed_in": "r²SCAN+U (U = 2.5 eV on Fe)", "starting_structure": "a measured one from the Crystallography Open Database"}, "ground_state": {"method": "r²SCAN+U", "program": "our DFT code", "energy_above_hull_meV_per_atom": 0, "magnetic_order": "ferrimagnetic"}, "notes_on_the_results": {"notes": ["A magnetic oxide or halide that has no gap here may be a false metal, whose orbitals can rearrange throughout the supercell once the hole lowers the symmetry, and so make the hole too cheap. In a cell of 14 atoms a hole's cost differs by 0.23 eV, for that reason or another, so these numbers aren't counted as this crystal's values.", "These are the figures that aren't counted. O1: 529.84 eV, which is 0.16 lower than in IrO₂: −0.25 from the level's depth in the ground state, and +0.10 from the screening of the hole. O2: 529.81 eV, which is 0.19 lower than in IrO₂: −0.28 from the level's depth in the ground state, and +0.10 from the screening of the hole. Their mean over the atoms is 529.83 eV, which is 0.17 lower than in IrO₂: −0.27 from the level's depth in the ground state, and +0.10 from the screening of the hole.", "The spins were started in the crystal's ferrimagnetic order, but without its U. The reference, IrO₂, is calculated with no moments allowed, so any shift includes what the moments themselves do.", "Its ground state has a gap, but any that it has in VASP's r²SCAN is too narrow to be told from none on this mesh, so it is treated as a metal.", "The remaining notes are on the crystal's structure and ground state.", "The crystal's relaxation began in space group Fd-3m with 14 atoms in the primitive cell, and didn't keep that symmetry."]}, "run_times": {"this_property": ["VASP, r²SCAN ground state with its core levels, 2 runs: 61 s (6 atoms, 1,408 k-points) and 9.6 min (14 atoms, 245 k-points, spin-polarised) on 16 vCPUs (AMD EPYC).", "VASP, r²SCAN ΔSCF core-level binding energy from a ground state and a core-hole run, 5 runs: from 15 min (48 atoms, 75 k-points) to 2.2 h (56 atoms, 36 k-points, spin-polarised) on 16 vCPUs, summing to 5.4 h.", "Together these used 89 vCPU-hours.", "Its runs, timed or not, include those on its reference."]}}